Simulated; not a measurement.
{"formula": "Sr2Sb2O2Se3", "space_group": "C2/m", "property": "point defect", "of": {"defect": "Li on Sr's site"}, "method": {"name": "r²SCAN supercell at one k-point, searched from several starting structures in PBEsol, corrected for its size, and set against HSE06's band edges", "program": "VASP 6.6.1, with our DFT code for the band edges and the permittivity, and pydefect 0.10.1 for the correction", "known_error": "Twenty-four acceptors' levels were 0.26 eV from measured ones on average, and mostly too deep; formation energies were 0.5 eV off for Schottky and Frenkel pairs, nearly all in halides, and a like calculation of neutral oxygen vacancies was 0.8 eV off."}, "notes": ["Only the nearest neighbours are listed, so longer bonds may be left out.", "The remaining notes are on the crystal's structure and ground state.", "A measured crystal that otherwise matches it is reported with a distortion to a lower symmetry, which the calculated one lacks."], "caution": "Some of these results are doubtful; see the notes after them.", "values": {"host_band_gap_eV": 1.16, "stable_charges": [0, -1], "transition_levels": [{"charges": "0/-1", "above_valence_band_eV": 0.0, "below_conduction_band_eV": 1.16, "kind": "shallow acceptor"}], "formation_energy_with_fermi_level_at_valence_band_top_eV": {"0": 0.41, "-1": 0.42}, "formation_energy_with_fermi_level_in_mid_gap_eV": -0.16, "growth_for_these_energies": {"favours_the_defect": "most", "chemical_potentials_from_elements_at_0_K_eV": {"Li": -2.27, "Sr": -4.59}, "in_equilibrium_with": ["solid Sr₃Sb₄Se₉ (structure by analogy)", "solid Sb₂Se₃ from the Materials Project", "solid Li₃SbO₄ from the Materials Project", "solid Sr₂Sb₂O₇ from the Materials Project"]}}, "structure": {"cell": {"a": 13.393, "b": 4.036, "c": 9.559, "beta": 123.41}, "sites": [["Sr", "4i", 0.1022, 0, 0.3938], ["Sb", "4i", 0.3082, 0, 0.8553], ["O", "4i", 0.3137, 0, 0.6547], ["Se", "2a", 0, 0, 0], ["Se", "4i", 0.3686, 0, 0.2966]], "relaxed_in": "r²SCAN", "starting_structure": "a measured one from the Crystallography Open Database"}, "ground_state": {"method": "r²SCAN", "program": "our DFT code", "energy_above_hull_meV_per_atom": 0, "magnetic_order": "none"}, "notes_on_the_results": {"notes": ["By its imaginary polar vibration the perfect crystal would distort at 0 K, and these numbers are for the undistorted form.", "Charges from +1 to −1 were calculated, in a supercell of 54 atoms whose images lie 10.1 Å apart. There, at one mean-value k-point, away from Γ, VASP relaxed nine defect structures with PBEsol, and then, with r²SCAN, the best at each charge that the defect held. A relaxation stops, often at its first step in the second functional, once it is predicted to gain under 4 meV more in the first or 8 meV in the second, and that gain is counted. One that runs out of steps may have up to 50 meV left. The size correction (after Kumagai and Oba) uses a static permittivity taken as 9 to over 200 by axis. In our DFT code's perturbation theory with r²SCAN a polar vibration is imaginary, at 20i cm⁻¹, so the crystal has no static permittivity of its own, and that vibration is taken as real and very soft.", "Aligned by the mean electrostatic potential, HSE06's valence-band top lies 0.16 eV below r²SCAN's, and its conduction-band bottom 0.07 eV above r²SCAN's, whose gap is 0.93 eV with the supercell's settings. These values leave out spin–orbit coupling, which narrows the ground state's gap by 0.06 eV. Unless it is said below, a deep level stays put while those edges move, so its depth changes by that edge's shift.", "The level (0/−1) is shallow: no deeper state of its hole was found by a search that began in PBEsol, and a hydrogen-like model with a calculated band mass of 0.37 free-electron masses binds it by under 0.01 eV.", "At a charge of −1, it has 3 O at 2.01 to 2.04 Å and 1 Se at 3.26 Å, where Sr had 3 O at 2.48 to 2.54 Å and 5 Se at 3.22 to 3.42 Å (of which 4 Se are now 3.88 to 4.24 Å away), and lies 0.9 Å off the site.", "With the Fermi level at the valence-band top, the formation energy is 4.60 eV at a charge of +1. By these runs that charge is never stable, and in a larger cell the defect may not keep it.", "O₂ is taken as no richer than at 1000 K and 1 bar, and all else is at 0 K. With the Fermi level less than 0.74 eV below the conduction-band bottom its energy is below zero, so it would form until it had pushed the Fermi level back.", "The remaining notes are on the crystal's structure and ground state.", "The crystal's relaxation began in space group P2_1/c with 18 atoms in the primitive cell, and ended within 0.03 Å of the higher symmetry of space group C2/m.", "Without spin–orbit coupling, a narrow gap in r²SCAN of a compound of Sb, Te, Hg or Tl can be too wide as well as too narrow."]}, "run_times": {"this_property": ["Our DFT code, r²SCAN single point (9 atoms, 48 k-points): 10 s on 4 vCPUs (Intel Xeon).", "Our DFT code, HSE06 single point with band energies (9 atoms, 81 k-points, bands at 6 k-points): 98 s on 16 vCPUs (AMD EPYC).", "Our DFT code, r²SCAN single point with band energies (9 atoms, 108 k-points, bands at 4 k-points): 15 s on 4 vCPUs (Intel Xeon).", "Our DFT code, r²SCAN DFPT Γ-point phonons, permittivity and Born charges with their ground state (9 atoms, 108 k-points, 375-point k-mesh for the density and further k-points of its own for the field's response): 1.9 min on 16 vCPUs (AMD EPYC).", "Our DFT code, r²SCAN DFPT Γ-point phonons with their ground state (9 atoms, 432 k-points): 68 s on 16 vCPUs (AMD EPYC).", "pydefect, finite-size charge corrections, 8 runs: 3 to 5 s each on 4 vCPUs, summing to 27 s.", "Its runs, timed or not, include those on the perfect crystal, and any on an element, but not those behind its hull of competing phases."]}}